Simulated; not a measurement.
{"formula": "Ta4ZnSi", "space_group": "I422", "property": "electric field gradients and quadrupole couplings", "method": {"name": "r²SCAN", "program": "dft", "known_error": "In our tests on 74 crystals, 83 quadrupole couplings of various elements lay typically 10% from the measured ones, and within 25% four times in five, though small ones can be far off."}, "notes": ["The gradients are for atoms at rest. Vzz is the tensor's principal value of largest size. A coupling is the size of eQVzz/h, for the isotope's tabulated quadrupole moment Q (Stone, IAEA, INDC(NDS)-0833, 2021).", "Spin–orbit coupling is left out, which can move the gradients at and beside Ta. In our tests it moved some heavy elements' by next to nothing, and Bi's in Bi₂Se₃ by over half."], "caution": "Some of these results are doubtful; see the notes after them.", "values": {"sites": {"Ta": {"Vzz_1e21_V_per_m2": -11.4, "asymmetry": 0.54, "isotope": "181Ta", "quadrupole_coupling_size_MHz": 876, "highest_NQR_line_MHz": 182}, "Zn": {"Vzz_1e21_V_per_m2": 5.77, "asymmetry": 0.0, "Vzz_axis": "along c (towards a neighbouring Si)", "isotope": "67Zn", "quadrupole_coupling_size_MHz": 17.0, "highest_NQR_line_MHz": 5.11}, "Si": {"Vzz_1e21_V_per_m2": 2.66, "asymmetry": 0.0}}}, "structure": {"cell": {"a": 6.225, "c": 5.028}, "sites": [["Ta", "8j", 0.1587, 0.6587, 0.25], ["Zn", "2a", 0, 0, 0], ["Si", "2b", 0, 0, 0.5]], "relaxed_in": "r²SCAN", "starting_structure": "a guess, made by putting other elements into another crystal's structure, and relaxing or resizing it with learned potentials"}, "ground_state": {"method": "r²SCAN", "program": "dft", "energy_above_hull_meV_per_atom": 12, "magnetic_order": "none"}, "notes_on_the_results": {"notes": ["At Ta and Si, a coarser mesh of k-points may change the gradient by up to a quarter, or by 0.04 × 10²¹ V/m² where it is small."]}, "run_times": {"this_property": ["r²SCAN single point with electric field gradients (6 atoms, 16×16×16 k-mesh): 15 s on 16 vCPUs (AMD EPYC).", "r²SCAN single point with electric field gradients (6 atoms, 13×13×13 k-mesh): 25 s on 4 vCPUs (AMD EPYC).", "Together these used 5.7 vCPU-minutes."]}}